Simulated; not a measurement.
{"formula": "Ba6AuN3", "space_group": "P2_1/m", "property": "relaxed structure and formation energy", "method": {"name": "r²SCAN+rVV10", "program": "dft"}, "notes": ["The values with spin–orbit coupling rest on a further run, with no atom moved and the spins started along c. All the others leave it out.", "The hull is built from a list of measured and predicted phases of these elements, in the same method. Most of those were relaxed by a learned potential and then loosely by DFT, which in a few left the potential's cell as it was.", "In our tests the cohesive energies of 22 transition metals missed by 0.4 eV per atom on average, and a compound carries its elements' errors in proportion.", "The states at the Fermi level are averaged over about 0.1 eV.", "A label such as Ba1 counts that element's sites, in the structure's order.", "The formation energy is relative to bcc Ba, fcc Au and N₂ molecules.", "Our list of phases has no other structure of this formula, so none was compared."], "caution": "Some of these results are doubtful; see the notes after them.", "values": {"formation_energy_eV_per_atom": -0.651, "energy_above_hull_meV_per_atom": 39, "cohesive_energy_eV_per_atom": 3.81, "band_gap_eV": 0.0, "states_at_fermi_level_per_eV_per_atom": 0.33, "unenhanced_sommerfeld_coefficient_mJ_per_K2_per_mol_of_atoms": 0.78, "density_g_per_cm3": 5.62, "volume_Å3_per_atom": 31.42, "magnetic_order": "ferromagnetic", "kind_of_order_is_decided_in_this_method": false, "net_moment_μB_per_formula_unit": 0.44, "formation_energy_with_spin_orbit_eV_per_atom": -0.645, "band_gap_with_spin_orbit_eV": 0.0, "dimensions_of_bonding": 3, "is_polar": false, "nearest_neighbours_Å": {"Ba–N": 2.55, "Ba–Au": 3.35}, "neighbours": {"Ba1": "3 N (1 at 2.71 and 2 at 2.79 Å) and 2 Au at 3.40 Å [BaN₃, with angles of 90 and 92°]", "Ba2 and Ba5": "3 N at 2.69 to 2.74 Å [BaN₃, with angles of 93 and 94°]", "Ba3": "3 N (2 at 2.62 and 1 at 2.78 Å) [BaN₃, with angles of 98 and 103°]", "Ba4": "3 N (1 at 2.55 and 2 at 2.92 Å), 1 Ba at 3.31 Å and 2 Au at 3.42 Å", "Ba6": "3 N (2 at 2.77 and 1 at 3.17 Å, the nearest two 91° apart) and 3 Au (1 at 3.35 and 2 at 3.42 Å)", "Au": "7 Ba (1 at 3.35, 2 at 3.40 and 4 at 3.42 Å)", "N1 and N3": "6 Ba at 2.69 to 2.79 Å [NBa₆ octahedron, angles 85 to 96°]", "N2": "6 Ba at 2.55 to 3.17 Å [distorted NBa₆ trigonal prism]"}, "shortest_distances_of_other_pairs_Å": {"Au–Au": 3.95}, "lowest_mixture_of_other_formulas": [{"formula": "Ba12N7", "space_group": "P2/m", "share_of_atoms": 0.782, "formation_energy_eV_per_atom": -0.672, "structure_is_from": "our own calculations"}, {"formula": "BaAu", "space_group": "Pnma", "share_of_atoms": 0.2, "formation_energy_eV_per_atom": -0.756, "structure_is_from": "the Materials Project"}, {"formula": "BaN2", "space_group": "C2/c", "share_of_atoms": 0.018, "formation_energy_eV_per_atom": -0.758, "structure_is_from": "the Materials Project"}], "energy_above_that_mixture_meV_per_atom": 39}, "structure": {"cell": {"a": 11.379, "b": 3.948, "c": 14.644, "beta": 107.24}, "sites": [["Ba", "2e", 0.0128, 0.25, 0.2796], ["Ba", "2e", 0.1449, 0.25, 0.5501], ["Ba", "2e", 0.4717, 0.25, 0.2277], ["Ba", "2e", 0.6327, 0.25, 0.0727], ["Ba", "2e", 0.697, 0.25, 0.6168], ["Ba", "2e", 0.8152, 0.25, 0.8875], ["Au", "2e", 0.1172, 0.25, 0.9128], ["N", "2e", 0.2381, 0.25, 0.2518], ["N", "2e", 0.5381, 0.25, 0.8915], ["N", "2e", 0.9183, 0.25, 0.5805]], "relaxed_in": "r²SCAN+rVV10", "before_relaxation": {"source": "a calculated one from the Alexandria database", "space_group": "P2_1/m", "cell": {"a": 12.071, "b": 4.008, "c": 14.706, "beta": 108.52}, "sites": [["Ba", "2e", 0.0198, 0.25, 0.2823], ["Ba", "2e", 0.1411, 0.25, 0.5551], ["Ba", "2e", 0.4647, 0.25, 0.2217], ["Ba", "2e", 0.6336, 0.25, 0.0713], ["Ba", "2e", 0.6982, 0.25, 0.6131], ["Ba", "2e", 0.8339, 0.25, 0.8869], ["Au", "2e", 0.1209, 0.25, 0.9124], ["N", "2e", 0.2346, 0.25, 0.2546], ["N", "2e", 0.5164, 0.25, 0.8892], ["N", "2e", 0.9151, 0.25, 0.5756]]}}, "notes_on_the_results": {"notes": ["DFT reaches this structure both by itself and after a learned potential has taken the relaxation's first steps. No distortion of lower symmetry was looked for, except any that an order of spins or orbitals brings, so the crystal may be unstable against one.", "Through its 3 N, each Ba shares edges with 3 Ba, and corners with 9 Ba (Ba–N–Ba 84 to 179°). That count leaves out Au.", "The magnetic order is undecided, since no order with opposed spins was tried. DFT often gives a metal weak moments that the real one lacks, so this one's may not be real.", "Its states at the Fermi level have no value with spin–orbit coupling, since the ground state and the further runs with it and without it don't all have the same net moment, which may or may not be the coupling's doing."], "on_the_method": {"known_error": "On compounds with a large volume per atom in our tests, it missed measured formation enthalpies by 0.06 eV per atom and volumes by 1.7% on average. Its competing phases and elements may have used any of our builds. Put on one zero, their energies agreed within 0.13 meV per atom in nine of ten, but about one magnetic run in fifty ended in another state."}}, "run_times": {"relaxation_and_ground_state": ["The learned potential PET-MAD, first guess at the structure, which DFT may not use (20 atoms): 15 s on 4 vCPUs (Intel Xeon).", "r²SCAN+rVV10 single point, 7 runs (20 atoms): from 7 s (60 k-points, light settings) to 52 s (160 k-points, spin-polarised) on 16 vCPUs, summing to 3.0 min.", "r²SCAN+rVV10 relaxation, 3 runs (20 atoms): from 25 s (24 k-points, 5 steps) to 79 s (60 k-points, spin-polarised, 6 steps) on 16 vCPUs, summing to 2.1 min.", "r²SCAN+rVV10 single point with band energies (20 atoms, 160 k-points, bands at 140 k-points, spin-polarised): 92 s on 16 vCPUs (AMD EPYC).", "r²SCAN+rVV10 single point with density of states (20 atoms, 30 k-points, 240-point k-mesh for the density of states, spin-polarised): 45 s on 16 vCPUs (Intel Xeon).", "r²SCAN+rVV10+SOC single point with density of states (20 atoms, 30 k-points, 240-point k-mesh for the density of states): 1.9 min on 16 vCPUs (AMD EPYC).", "Together these used 2.5 vCPU-hours."]}}